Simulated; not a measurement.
{"formula": "TbCd3", "space_group": "P6_3/mmc", "property": "Bader charges", "method": {"name": "r²SCAN, with Bader's analysis of the density", "program": "our DFT code", "known_error": "In our tests on ten compounds of lanthanides with 4f in the core, our DFT code's charge on the lanthanide was 0.03 to 0.08 e higher than VASP's, and no other element's differed by more."}, "notes": ["A Bader charge is not an oxidation state: in a salt it's usually smaller, and in an alloy it also counts how the atoms share the space.", "Our own script averages the atoms' charges, and gives any maximum of the density on a bond between two like atoms of a non-metal or metalloid to those atoms.", "Electrons between the atoms, as in an electride, count as an atom's unless the density has a maximum there.", "The remaining notes are on the crystal's structure and ground state.", "Tb is calculated as trivalent, with its 4f electrons held in the core, so their moment and levels are left out. Its PAW file is pslibrary's, regenerated with an added f projector that was set by agreement with VASP."], "structure": {"cell": {"a": 6.595, "c": 4.922}, "sites": [["Tb", "2c", "1/3", "2/3", 0.25], ["Cd", "6h", 0.8388, 0.6776, 0.25]], "relaxed_in": "r²SCAN", "starting_structure": "a measured one from the Crystallography Open Database"}, "values": {"mean_charges_e": {"Tb": 1.43, "Cd": -0.48}, "mean_basin_volumes_Å3": {"Tb": 19.0, "Cd": 24.6}}, "ground_state": {"method": "r²SCAN", "program": "our DFT code", "energy_above_hull_meV_per_atom": 0, "magnetic_order_without_4f_moments": "none"}, "run_times": {"this_property": ["Our DFT code, r²SCAN single point with Bader charges (8 atoms, 640 k-points): 21 s on 4 vCPUs (AMD EPYC)."]}}